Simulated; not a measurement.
{"formula": "PbHoCuSe3", "space_group": "Pnma", "property": "band gap", "method": {"name": "HSE06, without phonons or spin–orbit coupling, but for the values that name the coupling", "program": "Our DFT code (and our DFT code for the ground state's spin–orbit coupling)", "known_error": "In our tests on 56 compounds of Tl, Pb or Bi, HSE06 without spin–orbit coupling missed the measured gap by 0.5 eV on average, and was usually too wide."}, "notes": ["HSE06's band edges were sought on its k-mesh, at points where the ground state's bands lie at or near their edges, and where its own levels pointed to a narrower gap. So a place that symmetry doesn't fix is usually taken from those bands, and is only rough.", "Real 4f levels can lie within the gap, and absorb light below it.", "In our tests on 16 gaps under 4 eV, HSE06 with the coupling was 0.2 eV narrower than measured on average, and it can be 1 eV narrower in an ionic crystal.", "Coordinates of k are in the reciprocal axes of the conventional cell.", "The remaining notes are on the crystal's structure and ground state.", "Ho is calculated as trivalent, with its 4f electrons held in the core, so their moment and levels are left out. Its PAW file is pslibrary's, regenerated with an added f projector that was set by agreement with VASP."], "values": {"band_gap_eV": 2.05, "gap_type": "indirect", "valence_top_at": "Γ", "conduction_bottom_at": "near k = (0, 0.39, 0)", "least_direct_gap_eV": 2.15, "least_direct_gap_at": "Γ", "band_gap_with_spin_orbit_eV": 1.65, "least_direct_gap_with_spin_orbit_eV": 1.88}, "structure": {"cell": {"a": 10.564, "b": 4.041, "c": 13.549}, "sites": [["Pb", "4c", 0.2231, 0.25, 0.0042], ["Ho", "4c", 0.4799, 0.25, 0.2432], ["Cu", "4c", 0.2638, 0.25, 0.7212], ["Se", "4c", 0.0873, 0.25, 0.6073], ["Se", "4c", 0.2336, 0.25, 0.329], ["Se", "4c", 0.4534, 0.25, 0.6158]], "relaxed_in": "r²SCAN", "starting_structure": "a calculated one from the Materials Project"}, "ground_state": {"method": "r²SCAN", "program": "Our DFT code, and our DFT code for spin–orbit coupling", "energy_above_hull_meV_per_atom": 0, "band_gap_eV": 1.48, "band_gap_with_spin_orbit_eV": 1.07, "magnetic_order_without_4f_moments": "none"}, "notes_on_the_results": {"notes": ["The gap with spin–orbit coupling is HSE06's, less the 0.40 eV that the coupling takes from the gap in r²SCAN on this structure. That is only an estimate. The least direct gap with it is estimated in the same way. HSE06 itself wasn't run with the coupling, which the build that ran it can't add with 4f electrons in the core.", "The remaining notes are on the crystal's structure and ground state.", "The earlier builds can't add it with PAW files that hold 4f electrons in the core. The two runs' gaps are 1.06 eV with the coupling and 1.46 eV without it, and the gap that is given adds that change to the ground state's own."]}, "run_times": {"this_property": ["Our DFT code, HSE06 single point with band energies (24 atoms, 32 k-points, bands at 1 k-point): 7.1 min on 32 vCPUs (AMD EPYC)."]}}